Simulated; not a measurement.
{"formula": "LaPd2Sn", "space_group": "Pnma", "property": "orbital make-up of the electronic states", "method": {"name": "r²SCAN, with Löwdin's projections of the states", "program": "our DFT code", "known_error": "In our tests on 61 crystals, our DFT code and VASP agreed within 0.05 eV on a centre and 1 point on a share nine times in ten, but another choice of orbitals often changes a share by 10 to 60% of itself, and typically moves a centre by 0.1 eV, or by 0.3 for an early metal's d and 0.7 for a metal's p."}, "notes": ["Our DFT code projects the states on free atoms' orbitals, made orthogonal by Löwdin's method, and our own script averages over energy, so counts and shares are approximate.", "A shell's centre is the mean energy of the middle 80% of its filled states, over all its element's atoms, and its marks are the means around their 10% and 90% points. Its count includes its share of the bonds, so a formally empty shell has one too.", "Energies are from the Fermi level, and states are counted down to −12 eV, or −17 for La 5d, Sn 5s and Sn 5p. A shell may have gaps between its marks, so its centre is a mean and needn't be a level. Weight in a distant band can pull a mark far out, and the centre too.", "Densities of states are of both spins, and are converged to about 5%, except beside narrow peaks and in dips. Those at the Fermi level are averaged over about 0.1 eV, so beside a steep edge they take in its tail.", "The rest of the states lies in shells that aren't named, such as most elements' outer s, or in no orbital, as between the atoms. Most metals' empty p shells aren't projected on, so their neighbours' counts and shares take in part of that weight.", "The d shell of La is wide enough to take in part of the neighbours' states, so its weight in the filled states and at the Fermi level can be too high.", "The f shell of La is empty in the free atom, so its count is mixed in from other states, and its weight in the filled states and at the Fermi level depends much on the projection.", "These states are calculated without spin–orbit coupling, which would split Sn 5p."], "structure": {"cell": {"a": 7.866, "b": 7.116, "c": 6.352}, "sites": [["La", "4c", 0.0343, 0.25, 0.1741], ["Pd", "8d", 0.1757, 0.0515, 0.5727], ["Sn", "4c", 0.3776, 0.25, 0.8277]], "relaxed_in": "r²SCAN", "starting_structure": "a calculated one from the Alexandria database"}, "values": {"filled_shells": {"La 5d": {"electrons_per_atom": 2.0, "centre_eV": -2.53, "lower_mark_eV": -5.8, "upper_mark_eV": -0.4}, "La 4f": {"electrons_per_atom": 0.2, "centre_eV": -2.15, "lower_mark_eV": -4.1, "upper_mark_eV": -0.4}, "Pd 4d": {"electrons_per_atom": 9.3, "centre_eV": -3.23, "lower_mark_eV": -4.5, "upper_mark_eV": -2.1}, "Sn 5s": {"electrons_per_atom": 1.3, "centre_eV": -7.96, "lower_mark_eV": -8.9, "upper_mark_eV": -3.1}, "Sn 5p": {"electrons_per_atom": 2.8, "centre_eV": -2.87, "lower_mark_eV": -5.0, "upper_mark_eV": -0.6}}, "states_at_the_fermi_level_per_eV_per_atom": 0.31, "mean_states_per_eV_per_atom_in_ranges_from_the_fermi_level": {"−1.5 to 0 eV": 0.5, "−0.3 to 0 eV": 0.36, "0 to 0.3 eV": 0.29, "0 to 1.5 eV": 0.55}, "shares_at_the_fermi_level_percent": {"La 5d": 36, "Sn 5p": 26, "Pd 4d": 20, "La 4f": 3, "Sn 5s": 1, "the rest": 13}, "states_at_the_fermi_level_per_eV_per_atom_of_its_element": {"La 5d": 0.44, "La 4f": 0.04, "Pd 4d": 0.13, "Sn 5s": 0.015, "Sn 5p": 0.33}}, "ground_state": {"method": "r²SCAN", "program": "our DFT code", "energy_above_hull_meV_per_atom": 0, "magnetic_order": "none"}, "notes_on_the_results": {"notes": ["Within 1.5 eV of the Fermi level the density of states, per eV and atom and averaged over about 0.1 eV, is highest (0.85) at the upper end of that range. Within 1.5 eV of the Fermi level it is lowest (0.27) at the lower end of that range."]}, "run_times": {"this_property": ["Our DFT code, r²SCAN single point with density of states (16 atoms, 150 k-points, 891-point k-mesh for the density of states): 93 s on 16 vCPUs (Intel Xeon)."]}}